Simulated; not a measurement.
{"subject": "A step of wet etching: the In–N bond of InCl₂(H₂O)–NHIn(OH)₂(H₂O), attacked in water by water, with 3 further water molecules", "context": "The cluster is a free molecule that stands for one site of InN, with no lattice to hold it. A metal starts with at most four neighbours here, fewer than it has in many solids, and so may react far more easily than its film. Its levels include its uptake of water, which is taken to be fast, so they aren't like for like with a nonmetal's. It can take up only the case's own few waters, which it shares with any second metal, so it may still have too few. The etchant is met in rinses and every aqueous bath. Clusters and etchants are crossed systematically, so this needn't be a workable etch, and one step's rate isn't a film's etch rate.", "cluster_smiles": "[OH][In]([OH])(<-[OH2])[NH:2][In:1](<-[OH2])([Cl])[Cl]", "etchant_smiles": "[OH2:3]", "numbered_atoms": "1 is the centre, 2 leaves it, and 3 or an atom like it attacks. Protons on N, O, S and halogens are free to move, so the names are of the starting forms.", "total_charge": 0, "method": {"search": "A learned potential (OrbMol-v2), with a correction for the solvent that we fitted to DFT, searched at random for the complexes, intermediates and saddles, with protons passing directly or by way of the other molecules. It kept only paths on which the named etchant breaks the named bond, though a water may bind the centre too, and which leave the cluster's other bonds whole. So an attack by another of the molecules, on another bond or on a capping group may be faster. It also left out structures with a further bridge to a metal, which can be much lower. Most of that search ran on a quicker network that we taught to copy the potential, which then refined the lowest. A second search tried more of the waters on each metal, and other ways of sharing them and their protons, at the minima and saddles of the likelier paths, and a third did so again at those that then seemed to decide the barrier. DFT converged those that seemed clearly lower, and ωB97M-V chose among them. B3LYP-D4 binds each of a metal's ligands about 10 kJ/mol more weakly than ωB97M-V. That, and its liking for H₃O⁺, were then allowed for in choosing those forms, the paths and the side wells. All structures are closed shells, so no path by way of radicals, or of the solid's own electrons and holes, was searched.", "structures_and_vibrations": "B3LYP-D4 in PySCF, in a C-PCM continuum of water with SMD's radii (but at least 2 Å for metals), then converged the lowest candidates, followed each saddle downhill to both its ends by relaxations in short steps, and gave the vibrations, by differences of its forces. Its basis is def2-SVP on H to F, and def2-TZVP on heavier atoms without the main groups' f functions, with diffuse functions on N, chalcogens and halogens. Every structure, vibration and energy here is from DFT or beyond. ", "energies": "Final energies are single points by PySCF, in the def2-TZVPD basis with density fitting, in SMD's continuum of water at 25 °C, with SMD18's radii for Br and I and at least 2 Å for each metal. Elements past Kr have def2's scalar-relativistic core potentials, and there is no other relativity, no spin–orbit coupling and no counterpoise correction. The second continuum is C-PCM, with 1.2 times the van der Waals radii (1.32 Å for H, and at least 2.4 Å for metals) and no surface tensions. The values in a vacuum are on the same structures. There most ions with two or more negative charges don't bind their last electrons, which only the basis holds in. CCSD(T) is a composite estimate of its basis limit in a vacuum, with ωB97M-V's solvation energy added: Hartree–Fock in quadruple zeta, MP2's correlation extrapolated from triple and quadruple zeta (both by PySCF), and Psi4's DLPNO-CCSD(T) less its local MP2 in triple zeta, with its normal cut-offs, but for a tight one on pairs and looser ones on triples. The bases are jun-cc-pV(n+d)Z for H, B to F and Al to Cl, cc-pwCVnZ for the d block, and aug-cc-pwCVnZ less its highest diffuse shell for the heavier p block, with core potentials from Cu on. The d block's outer cores and the heavier p block's d shells are correlated, and other cores are frozen. On 14 small reactions of ours, the local approximation was 0.014 eV (0.6% of their mean size) from canonical CCSD(T) on average, and at most 0.04 eV (3%), and bound every complex a little too weakly.", "charges_and_bond_orders": "Charges, Wiberg's bond orders (both in intrinsic atomic orbitals) and frontier levels are ωB97M-V's in SMD. Atoms are numbered by their lines in that point's own structure, and angles are in degrees.", "free_energies": "A free energy adds to each method's energy the zero-point and thermal terms of a rigid rotor and harmonic oscillator, with Grimme's free-rotor entropy for soft modes, at 1 mol/L. Each state is the lowest arrangement that was found for it, with no symmetry number or entropy of conformers, so values are for one bond. Changes of conformer and of hydrogen bonds, the moves of protons away from an intermediate's centre or within the reactants' and products' complexes, and a metal's uptake of water are all taken to be fast.", "barriers_and_rates": "The barrier is the largest rise in free energy along the path, from the separate reactants, their complex, or any intermediate that is reached before that rise's top. B3LYP-D4, with estimated thermal terms, judges which minima off the path are so reached. But where such a minimum seemed deep enough to raise the barrier, and its way in lay within about 30 kJ/mol of that top, ωB97M-V at 25 °C settles it for all methods. Every method's barrier is along the path that is lowest by ωB97M-V, which needn't be its own lowest. Rates are Eyring's, with no tunnelling or recrossing. The continuum is that of pure water at 25 °C at every temperature, which is a rough stand-in for a hot or concentrated bath, and its own entropy is counted in the energy. Bringing molecules together costs a gas's entropy here, so a barrier from the separate reactants probably grows too fast with temperature, by roughly 15 kJ/mol in 100 K, and these rates give no reliable activation energy."}, "known_errors": "These calculations missed their check against measurements, in every method. On 31 measured rates of molecules in water, ωB97M-V's barriers are 13 kJ/mol (17%) off on average, which is over a hundredfold in rate. It orders 49 of 53 clearly different pairs of molecules' rates rightly, but its differences are about as far off as the measured ones are large. Against 19 etch rates of Si, Ge and their compounds, each taken as one site's barrier, it's 27 kJ/mol (30%) off, and orders only 16 of 21 clear pairs rightly, so it doesn't predict selectivities. Its 22 activation energies are 30 kJ/mol (51%) too low on average. No molecule tested an oxidation, fluoride's attack on Si, or any bond of Si or Ge but Si–O, and nothing tested HfO₂, ZrO₂, a low-k film or any III–V compound but AlN. For metals, ωB97M-V's barriers are 15 kJ/mol (29%) too low on average for eight exchanges on dissolved Al and Ga. Against nine etch rates of metals' oxides they are 44 (54%) too low, and order only 8 of 14 clear pairs rightly. In our own tests, three new searches in place of the one, with an earlier and less thorough way of following them up, moved 102 barriers by 4 kJ/mol (6%) on average, 13 of them by over 10, and by at most 26. Converging and vibrating the structures again in a triple-zeta basis on every atom moved 21 smaller cases' barriers by 1.2 kJ/mol (1.4%) on average, and by at most 4. The forces leave out the grid's response. Adding it, on a finer grid, moved 34 structures' free energies by 0.3 kJ/mol on average (0.4% of a typical barrier), and by at most 3.", "separate_reactants": {"about": "The zero of every level is the cluster alone at 1 mol/L, and the etchant together with its waters at 13.8 mol/L, which is pure water's 55.3 shared among such clusters, each in the continuum. The cluster's form has NH₂(In)(In) and OH(In) in place of the named form's NH(In)(In) and OH₂(In), since none was found that is clearly lower by ωB97M-V. Its metal has taken up no more water there, so the other levels include any that it then binds.", "cluster": {"centre": "In6", "centre's_charge": 1.35, "centre's_neighbours": [{"atoms": "In6–N5", "group": "NH₂(In), which leaves", "length_ang": 2.165, "bond_order": 0.48, "charge": -1.01, "hydrogen_bonds_accepted": 0}, {"atoms": "In6–O7", "group": "OH", "length_ang": 2.08, "bond_order": 0.5, "charge": -0.91, "hydrogen_bonds_accepted": 1, "angle_from_the_leaving_atom": 103}, {"atoms": "In6–Cl8", "group": "Cl", "length_ang": 2.408, "bond_order": 0.73, "charge": -0.51, "hydrogen_bonds_accepted": 0, "angle_from_the_leaving_atom": 113}, {"atoms": "In6–Cl9", "group": "Cl", "length_ang": 2.409, "bond_order": 0.72, "charge": -0.51, "hydrogen_bonds_accepted": 0, "angle_from_the_leaving_atom": 109}], "highest_filled_eV": -10.698, "lowest_empty_eV": -0.159}, "etchant_with_its_waters": {"molecules": "4 H₂O", "highest_filled_eV": -11.552}}, "mechanism": "hydrolysis, in which the metal's uptake of water isn't counted as a step of its own", "lowest_path_found": [{"point": "the reactants' complex", "molecules": "In₂H₁₃NO₇Cl₂ + H₂O", "free_energy_at_25_C_kJ_per_mol": {"ωB97M-V": -30.2, "PBE0-D3(BJ)": -17.1, "r²SCAN-D4": -42.7, "LC-ωPBE-D3(BJ)": -20.9, "ωB97M-V in C-PCM": -56.8}, "energy_without_thermal_terms_by_ωB97M-V_kJ_per_mol": -92.1, "centre": "In6", "centre's_charge": 1.31, "centre's_neighbours": [{"atoms": "In6–N5", "group": "NH₂(In), which leaves", "length_ang": 2.24, "bond_order": 0.39, "charge": -1.0, "hydrogen_bonds_accepted": 0}, {"atoms": "In6–O7", "group": "OH", "length_ang": 2.136, "bond_order": 0.41, "charge": -0.88, "hydrogen_bonds_accepted": 2, "angle_from_the_leaving_atom": 87}, {"atoms": "In6–Cl8", "group": "Cl", "length_ang": 2.543, "bond_order": 0.58, "charge": -0.6, "hydrogen_bonds_accepted": 0, "angle_from_the_leaving_atom": 172}, {"atoms": "In6–Cl9", "group": "Cl", "length_ang": 2.471, "bond_order": 0.65, "charge": -0.56, "hydrogen_bonds_accepted": 0, "angle_from_the_leaving_atom": 93}, {"atoms": "In6–O11", "group": "OH", "length_ang": 2.121, "bond_order": 0.46, "charge": -0.93, "hydrogen_bonds_accepted": 1, "angle_from_the_leaving_atom": 87}]}, {"point": "saddle 1", "what": "Between the two ends of its descents, In6–N5 breaks, H15 moves from O3 to O12 and H20 moves from O7 to N5.", "unstable_mode_per_cm": "163i", "that_mode_mostly_changes": ["N5–H20", "N5–In6"], "free_energy_at_25_C_kJ_per_mol": {"ωB97M-V": 29.7, "PBE0-D3(BJ)": 48.4, "r²SCAN-D4": 16.8, "LC-ωPBE-D3(BJ)": 44.0, "ωB97M-V in C-PCM": 0.8}, "energy_without_thermal_terms_by_ωB97M-V_kJ_per_mol": -18.8, "centre": "In6", "centre's_charge": 1.31, "centre's_neighbours": [{"atoms": "In6–N5", "group": "NH₂(In), which leaves", "length_ang": 2.878, "bond_order": 0.12, "charge": -1.02, "hydrogen_bonds_accepted": 1}, {"atoms": "In6–O7", "group": "OH₂", "length_ang": 2.318, "bond_order": 0.24, "charge": -0.74, "hydrogen_bonds_accepted": 0, "angle_from_the_leaving_atom": 63}, {"atoms": "In6–Cl8", "group": "Cl", "length_ang": 2.477, "bond_order": 0.65, "charge": -0.57, "hydrogen_bonds_accepted": 0, "angle_from_the_leaving_atom": 165}, {"atoms": "In6–Cl9", "group": "Cl", "length_ang": 2.495, "bond_order": 0.61, "charge": -0.58, "hydrogen_bonds_accepted": 0, "angle_from_the_leaving_atom": 79}, {"atoms": "In6–O11", "group": "OH", "length_ang": 2.119, "bond_order": 0.46, "charge": -0.93, "hydrogen_bonds_accepted": 1, "angle_from_the_leaving_atom": 86}, {"atoms": "In6–O12", "group": "OH", "length_ang": 2.129, "bond_order": 0.43, "charge": -0.92, "hydrogen_bonds_accepted": 1, "angle_from_the_leaving_atom": 87}], "other_changing_bonds": [{"atoms": "O3–H15", "length_ang": 1.048, "bond_order": 0.62}, {"atoms": "N5–H20", "length_ang": 1.854, "bond_order": 0.09}, {"atoms": "O12–H15", "length_ang": 1.464, "bond_order": 0.22}], "other_imaginary_modes_counted_as_real_per_cm": ["7i"]}, {"point": "the products' complex", "molecules": "InH₁₁NO₅⁺ + InH₄O₃Cl₂⁻", "free_energy_at_25_C_kJ_per_mol": {"ωB97M-V": -50.3, "PBE0-D3(BJ)": -34.0, "r²SCAN-D4": -65.4, "LC-ωPBE-D3(BJ)": -41.9, "ωB97M-V in C-PCM": -78.7}, "energy_without_thermal_terms_by_ωB97M-V_kJ_per_mol": -102.5, "centre": "In6", "centre's_charge": 1.33, "centre's_neighbours": [{"atoms": "In6–N5", "group": "NH₃(In), which leaves", "length_ang": 6.461, "bond_order": 0, "charge": -0.81, "hydrogen_bonds_accepted": 0}, {"atoms": "In6–O7", "group": "OH₂", "length_ang": 2.303, "bond_order": 0.26, "charge": -0.77, "hydrogen_bonds_accepted": 0}, {"atoms": "In6–Cl8", "group": "Cl", "length_ang": 2.44, "bond_order": 0.68, "charge": -0.55, "hydrogen_bonds_accepted": 0}, {"atoms": "In6–Cl9", "group": "Cl", "length_ang": 2.515, "bond_order": 0.6, "charge": -0.6, "hydrogen_bonds_accepted": 0}, {"atoms": "In6–O11", "group": "OH", "length_ang": 2.099, "bond_order": 0.47, "charge": -0.92, "hydrogen_bonds_accepted": 1}, {"atoms": "In6–O12", "group": "OH", "length_ang": 2.099, "bond_order": 0.47, "charge": -0.93, "hydrogen_bonds_accepted": 1}], "imaginary_modes_counted_as_real_per_cm": ["21i"]}], "barrier": {"at_25_C_kJ_per_mol": {"ωB97M-V": 59.9, "PBE0-D3(BJ)": 65.6, "r²SCAN-D4": 59.5, "LC-ωPBE-D3(BJ)": 64.9, "ωB97M-V in C-PCM": 57.6}, "range_over_the_methods_kJ_per_mol": 8.0, "that_range_as_percent_of_ωB97M-V's_barrier": 13, "by_ωB97M-V_it_runs": "from the reactants' complex to saddle 1", "its_parts_by_ωB97M-V_kJ_per_mol": {"energy_in_a_vacuum": 115.7, "the_continuum": -42.5, "zero_point_energy": -8.7, "thermal_enthalpy": 2.0, "minus_T_times_entropy": -6.7}, "the_same_rise_by_the_structures'_B3LYP-D4_kJ_per_mol": 70.8}, "rates": [{"celsius": 25, "barrier_by_ωB97M-V_kJ_per_mol": 59.9, "log10_of_the_rate_per_second_in_pure_water": {"ωB97M-V": 2.3, "PBE0-D3(BJ)": 1.3, "r²SCAN-D4": 2.4, "LC-ωPBE-D3(BJ)": 1.4, "ωB97M-V in C-PCM": 2.7}}, {"celsius": 80, "barrier_by_ωB97M-V_kJ_per_mol": 58.8, "log10_of_the_rate_per_second_in_pure_water": {"ωB97M-V": 4.2, "PBE0-D3(BJ)": 3.3, "r²SCAN-D4": 4.2, "LC-ωPBE-D3(BJ)": 3.4, "ωB97M-V in C-PCM": 4.5}}, {"celsius": 160, "barrier_by_ωB97M-V_kJ_per_mol": 57.4, "log10_of_the_rate_per_second_in_pure_water": {"ωB97M-V": 6.0, "PBE0-D3(BJ)": 4.5, "r²SCAN-D4": 6.1, "LC-ωPBE-D3(BJ)": 5.1, "ωB97M-V in C-PCM": 6.3}}], "net_reaction": {"about": "That bond's reaction with the neutral reagent, between separate molecules in the continuum with no explicit water, each at 1 mol/L but for water, which is pure. The form of [OH][In]([OH])(<-[OH2])[NH][In](<-[OH2])([Cl])[Cl] that is used has NH₂(In)(In) and OH(In) in place of the named form's NH(In)(In) and OH₂(In), since none was found that is clearly lower by ωB97M-V. The form of [NH2][In]([OH])([OH])<-[OH2] that is used has NH₃(In) and OH(In) in place of the named form's NH₂(In) and OH₂(In), since none was found that is clearly lower by ωB97M-V. Against eight measured equilibria, ωB97M-V's net reactions are 28 kJ/mol (109%) too favourable for the four in which HF replaces a borate's OH, and 6 (47%) off on average for the rest.", "smiles": "O + [OH][In]([OH])(<-[OH2])[NH][In](<-[OH2])([Cl])[Cl] >> [NH2][In]([OH])([OH])<-[OH2] + [OH][In](<-[OH2])([Cl])[Cl]", "free_energy_at_25_C_kJ_per_mol": {"ωB97M-V": 10.1, "PBE0-D3(BJ)": 16.9, "r²SCAN-D4": 11.1, "LC-ωPBE-D3(BJ)": 14.0, "CCSD(T)": 9.5, "ωB97M-V in C-PCM": 12.4}, "energy_without_thermal_terms_by_ωB97M-V_kJ_per_mol": 38.7}, "starts_in_the_search": 11934, "series": ["MCl₂(H₂O)–NHM(OH)₂(H₂O), in which what changes is the element M", "InCl₂(H₂O)–NHIn(OH)₂(H₂O) with each etchant"], "structures_ang": {"the separate cluster": ["O 1.449 1.134 -2.695", "In 0.020 0.400 -1.430", "O -0.053 1.906 0.174", "O -1.942 0.134 -1.942", "N 0.680 -1.313 -0.288", "In -0.035 -1.411 1.753", "O -0.065 0.584 2.338", "Cl 1.431 -2.674 3.185", "Cl -2.232 -2.399 1.760", "H 1.020 1.596 -3.432", "H 0.714 2.503 0.166", "H 0.394 -2.168 -0.777", "H -0.067 1.439 1.101", "H 1.706 -1.327 -0.278", "H -0.806 0.775 2.934", "H -2.212 0.821 -2.571"], "the reactants' complex": ["O 0.818 -3.251 -0.388", "In 0.147 -1.384 0.191", "O 1.163 -0.357 -1.569", "O 2.077 -0.954 1.363", "N -0.684 0.407 1.051", "In -1.222 2.079 -0.338", "O 0.838 2.102 -0.904", "Cl -1.699 3.762 -2.184", "Cl -1.918 3.553 1.520", "O -1.790 -1.606 -0.980", "O -2.678 0.768 -1.149", "O -0.697 -2.580 2.027", "O 2.626 1.606 0.992", "H 1.427 -3.145 -1.133", "H 0.720 -0.551 -2.410", "H 2.343 0.011 1.257", "H 2.827 -1.481 1.044", "H -1.529 0.158 1.573", "H -0.032 0.772 1.750", "H 1.023 2.796 -1.554", "H -2.192 -0.666 -1.144", "H -1.659 -2.014 -1.850", "H 1.084 0.651 -1.427", "H -3.002 1.094 -2.002", "H -1.558 -2.266 2.351", "H -0.819 -3.527 1.846", "H 1.958 1.876 0.296", "H 2.425 2.147 1.770"], "saddle 1": ["O 1.413 -3.064 0.194", "In 0.239 -1.363 0.304", "O 0.602 -0.860 -1.864", "O 1.959 -0.116 1.101", "N -1.132 0.215 0.581", "In -0.149 2.732 -0.410", "O -2.089 1.916 -1.380", "Cl 0.095 4.946 -1.493", "Cl -1.587 3.499 1.479", "O -1.582 -2.701 -0.473", "O 1.536 2.376 0.824", "O 0.746 1.642 -2.004", "O -0.118 -2.155 2.521", "H 1.910 -3.052 -0.638", "H 0.696 0.179 -1.953", "H 1.817 0.903 0.990", "H 2.815 -0.327 0.699", "H -2.071 -0.190 0.657", "H -0.977 0.644 1.497", "H -1.966 1.106 -0.814", "H -1.370 -3.649 -0.465", "H -2.388 -2.616 0.063", "H 1.417 -1.248 -2.219", "H 1.405 2.775 1.698", "H -1.925 1.629 -2.295", "H 1.676 1.904 -2.074", "H 0.052 -3.105 2.629", "H -1.023 -2.018 2.846"], "the products' complex": ["O -0.759 -1.483 -0.772", "In 1.263 -0.642 -0.208", "O 1.897 -2.564 0.298", "O 0.559 -0.147 1.868", "N 3.359 0.129 0.287", "In -3.043 0.947 0.599", "O -1.344 2.440 0.168", "Cl -4.583 2.827 0.810", "Cl -4.657 -0.929 1.047", "O 0.611 1.225 -0.925", "O -1.875 0.471 2.277", "O -2.595 0.211 -1.315", "O 2.010 -1.062 -2.403", "H -0.709 -2.149 -1.474", "H 1.142 -3.170 0.273", "H 0.763 -0.864 2.490", "H -0.439 0.085 2.016", "H 3.845 -0.506 0.925", "H -1.032 2.876 0.976", "H 3.338 1.050 0.734", "H -2.195 0.914 -1.850", "H 1.983 -2.005 -2.637", "H 1.359 1.829 -1.039", "H -2.306 -0.240 2.777", "H 3.941 0.215 -0.551", "H -1.484 -0.807 -1.051", "H -0.526 1.962 -0.240", "H 1.477 -0.614 -3.081"]}, "run_times": ["search by a learned potential (OrbMol-v2) plus a model of solvation (28 atoms): 684 s on 32 vCPUs (AMD EPYC).", "convergence of saddles, with the descents to their ends, by B3LYP-D4 in C-PCM water, in PySCF, 4 runs (28 atoms): 951 to 1,094 s each on 16 vCPUs (AMD EPYC, Intel Xeon).", "relaxation of the lowest candidates by B3LYP-D4 in C-PCM water, in PySCF, 4 runs (28 atoms): 499 to 762 s each on 16 vCPUs (AMD EPYC, Intel Xeon).", "search by a learned potential (OrbMol-v2) plus a model of solvation, 10 runs (11 to 28 atoms): 42 to 1,019 s each on 16 vCPUs (AMD EPYC, Intel Xeon).", "vibrations by B3LYP-D4 in C-PCM water, in PySCF, 4 runs (28 atoms): 812 to 976 s each on 32 vCPUs (AMD EPYC).", "def2-TZVPD single points in PySCF, in four functionals in SMD water, and in ωB97M-V also in C-PCM and a vacuum, 7 runs (28 atoms): 729 to 1,226 s each on 8 vCPUs (AMD EPYC, Intel Xeon).", "relaxation of the lowest candidates by B3LYP-D4 in C-PCM water, in PySCF (16 atoms): 405 s on 8 vCPUs (AMD EPYC).", "vibrations by B3LYP-D4 in C-PCM water, in PySCF (16 atoms): 334 s on 16 vCPUs (AMD EPYC).", "relaxation of the lowest candidates by B3LYP-D4 in C-PCM water, in PySCF, 4 runs (3 to 12 atoms): 17 to 146 s each on 4 vCPUs (AMD EPYC, Intel Xeon).", "vibrations by B3LYP-D4 in C-PCM water, in PySCF, 4 runs (3 to 12 atoms): 7 to 235 s each on 4 vCPUs (AMD EPYC, Intel Xeon).", "search by a learned potential (OrbMol-v2) plus a model of solvation, 2 runs (3 to 8 atoms): 10 to 154 s each on 4 vCPUs (AMD EPYC).", "def2-TZVPD single points in PySCF, in four functionals in SMD water, and in ωB97M-V also in C-PCM and a vacuum, 5 runs (3 to 16 atoms): 18 to 574 s each on 4 vCPUs (AMD EPYC, Intel Xeon)."]}